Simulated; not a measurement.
{"formula": "Cs2Ac2PaSe6", "space_group": "C2/m", "property": "refractive index and optical absorption", "method": {"name": "r²SCAN+rVV10 by independent particles, moved to HSE06's gap, without excitons, local fields, phonons or spin–orbit coupling", "program": "dft", "known_error": "We have no test on magnets, and in our tests on 54 other crystals with direct gaps over 1.2 eV, it missed the refractive index measured below the gap by 3% on average."}, "notes": ["Spin–orbit coupling, which is left out, splits a partly filled f shell, and may change the gap and this spectrum markedly.", "The onsets share the error of HSE06's gap. We have no test on such magnets, and in our tests on four magnetic dioxides of actinides HSE06 missed the measured gap by 0.3 eV on average.", "Coordinates of k are in the reciprocal axes of the conventional cell.", "The remaining notes are on the crystal's structure and ground state.", "Few compounds of Pa have been made, so a missing competing phase is likelier than usual.", "A partly filled 5f shell has several states in r²SCAN, and a calculation can end in one that is up to 0.1 eV per atom above the lowest, with another gap and another ranking of the magnetic orders.", "r²SCAN puts the filled 5f levels of protactinium too high and the empty ones too low, so the real gap may be much wider than r²SCAN's.", "With spin–orbit coupling a gap in r²SCAN+rVV10 is usually too narrow, so it needn't be nearer the real one than the gap without.", "r²SCAN+rVV10 can choose the wrong magnetic order, or give one to a crystal that really has none."], "caution": "Some of these results are doubtful; see the notes after them.", "values": {"refractive_index_at_long_wavelengths": 2.07, "electronic_permittivity": 4.3, "refractive_index_at_589_nm": 2.17, "refractive_index_at_589_nm_by_polarisation": {"perpendicular to the ab plane": 2.06, "along a": 2.22, "along b": 2.22}, "birefringence_at_long_wavelengths": 0.121, "birefringence_at_589_nm": 0.166, "abbe_number": null, "onset_of_direct_absorption_at_1_per_μm_eV": 2.37, "onset_above_band_gap_eV": 0.03, "onset_of_direct_absorption_at_10_per_μm_eV": 4.45, "direct_absorption_at_589_nm_per_μm": 0, "efficiency_of_an_ideal_solar_cell_0.5_μm_thick_by_direct_absorption_percent": 9.5}, "structure": {"cell": {"a": 7.766, "b": 13.306, "c": 8.828, "beta": 107.32}, "sites": [["Cs", "4g", 0, 0.1715, 0], ["Ac", "4h", 0, 0.3343, 0.5], ["Pa", "2c", 0, 0, 0.5], ["Se", "4i", 0.2434, 0, 0.3094], ["Se", "8j", 0.2204, 0.1566, 0.6903]], "relaxed_in": "r²SCAN+rVV10", "starting_structure": "a calculated one from the Alexandria database"}, "ground_state": {"method": "r²SCAN+rVV10", "program": "dft", "energy_above_hull_meV_per_atom": 43, "magnetic_order": "ferromagnetic", "kind_of_order_is_decided_in_this_method": false}, "notes_on_the_results": {"notes": ["Every transition is moved up by 1.38 eV, which makes the least direct gap 2.34 eV, as in HSE06. That is also its band gap.", "The transition across r²SCAN+rVV10's least direct gap, at the zone-boundary point k = (0.5, 0.5, −0.5), is forbidden or nearly so: its Kane energy 2|p|²/m is under 0.01 eV. The first transition at that point whose mean Kane energy is 1 eV or more lies 2.20 eV higher.", "Some polarisation reaches 1 per μm at 2.35 eV, and at 3.30 eV all of them do, a spread of 0.95 eV. The first polarisation lies at 3° from a and the last at 30° from a, 33° apart. In between, the strongest absorption falls back to 0.65 per μm, at 2.86 eV.", "Up to 9 eV, the mean ε₂, smoothed by 0.1 eV, has peaks of 0.34 at 2.5 eV, 4.9 at 4.9 eV, 4.7 at 6.4 eV and 6.5 at 8.0 eV.", "The mean index doesn't rise from 656 nm to 486, where it is 2.14 and 2.14, so it has no Abbe number.", "Sunlight (AM1.5G) offers 8.4 mA/cm² above the band gap of 2.34 eV, of which a film 500 nm thick on a mirror, with no reflection at its front, absorbs 5.1. With only the radiative loss of a perfect absorber with that gap, a film's efficiency would be 9.5%. That is as uncertain as the absorption near the edge.", "The shift exceeds the gap that it corrects, so the strength of the absorption near the edge is uncertain. Where that absorption is strong, the index is uncertain too, even at long wavelengths. In a magnet one shift for all transitions is crude, and those within an ion's own shell, which colour many such crystals, are missing. With Pa, spin–orbit coupling could lower the edge by anything from almost nothing to about 1.2 eV, and no value from this spectrum is corrected for that. If p, d or f levels of Pa form a band edge, spin–orbit coupling mixes them, which can brighten a weak or forbidden transition, though not one that parity forbids, and can shrink the spread between polarisations. r²SCAN+rVV10 misplaces the f levels of Pa, so the transitions from or to them are unreliable.", "The remaining notes are on the crystal's structure and ground state.", "The ground state's moments on protactinium are the spins alone, without the orbital moments that spin–orbit coupling brings. The real moments on protactinium, and their order, may be quite different, or they may vanish.", "The magnetic order is undecided, since the lowest states are too close to rank with confidence. The spins lie 7.7 Å or more apart and hardly couple, so they would be paramagnetic at all but the lowest temperatures."]}, "run_times": {"this_property": ["HSE06 single point with band energies, 2 runs (11 atoms, 18 k-points, bands at 6 k-points, spin-polarised): 9.7 to 10 min each on 32 vCPUs (Intel Xeon).", "PBEsol+U single point, 2 runs (11 atoms, 8 k-points, spin-polarised): 24 to 57 s each on 4 vCPUs (Intel Xeon).", "PBEsol+U search for the lowest filling of the orbitals (11 atoms, 8 k-points, spin-polarised, light settings): 34 s on 4 vCPUs (Intel Xeon).", "r²SCAN+rVV10 single point with independent-particle optics, 2 runs (11 atoms, 100 k-points, spin-polarised): 59 s (1 k-point for the optics, 56 empty bands) and 8.4 min (109 empty bands, k·p interpolation between the k-points) on 16 vCPUs (AMD EPYC).", "Together these used 13 vCPU-hours."]}}